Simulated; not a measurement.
{"formula": "ZrIr3Si2", "space_group": "C2/m", "property": "plasma frequency and Fermi velocity", "method": {"name": "r²SCAN", "program": "The DFT code and BoltzTraP2 26.3.1", "known_error": "In our tests on 28 metals, its plasma frequencies missed the measured ones by 13% in the median and were mostly too high, most of all in the magnets Fe and FeSn, at 1.7 and 2.6 times the measured."}, "notes": ["BoltzTraP2 interpolated the bands from 614 irreducible k-points. The sums over the Fermi surface are at 300 K, without spin–orbit coupling. The plasma frequency is Drude's, unscreened. All electrons are taken to have one mean free path λ, which isn't calculated. Correlations that make electrons heavier are left out."], "values": {"plasma_frequency_eV": 2.33, "rms_fermi_velocity_1e5_m_per_s": 2.6, "resistivity_times_mean_free_path_1e-16_ohm_m2": 26.0, "lowest_plasma_frequency_eV": 1.64, "highest_plasma_frequency_eV": 2.75, "resistivity_times_mean_free_path_along_best_axis_1e-16_ohm_m2": 19.3, "resistivity_times_mean_free_path_along_worst_axis_1e-16_ohm_m2": 50.2}, "structure": {"cell": {"a": 15.7, "b": 3.883, "c": 9.596, "beta": 108.63}, "sites": [["Zr", "2a", 0, 0, 0], ["Zr", "4i", 0.1555, 0, 0.6853], ["Ir", "2d", 0, 0.5, 0.5], ["Ir", "4i", 0.0376, 0, 0.3217], ["Ir", "4i", 0.2208, 0, 0.3889], ["Ir", "4i", 0.3222, 0, 0.044], ["Ir", "4i", 0.3811, 0, 0.8059], ["Si", "4i", 0.1973, 0, 0.1295], ["Si", "4i", 0.3634, 0, 0.5514], ["Si", "4i", 0.4592, 0, 0.2209]], "relaxed_in": "r²SCAN", "starting_structure": "a calculated one from the Alexandria database"}, "ground_state": {"method": "r²SCAN", "program": "dft", "energy_above_hull_meV_per_atom": 70, "magnetic_order": "none"}, "notes_on_the_results": {"notes": ["The plasma frequency is 2.75 eV along b, 2.46 at 4° from the normal to the bc plane and 1.64 at 4° from c, with a root mean square of 2.33. On their own k-mesh, these sums have 0.48 states per eV and atom at the Fermi level.", "The resistivity times λ is 19.3 × 10⁻¹⁶ Ω m² along b, 22.8 at 4° from the normal to the bc plane and 50.2 at 4° from c, with a harmonic mean of 26.0."]}, "run_times": {"this_property": ["r²SCAN single point with band energies, 5 runs (18 atoms, 180 k-points): from 20 s (bands at 86 k-points) to 46 s (bands at 320 k-points) on 16 vCPUs (AMD EPYC), summing to 3.1 min.", "BoltzTraP2, band interpolation and Boltzmann transport, 3 runs (18 atoms, 7 bands): from 2 s (86 irreducible k-points) to 4 s (614 irreducible k-points) on 4 vCPUs (AMD EPYC), summing to 8 s.", "Together these used 50 vCPU-minutes."]}}